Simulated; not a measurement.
{"formula": "NbV3C2", "space_group": "Imma", "property": "plasma frequency and Fermi velocity", "method": {"name": "r²SCAN", "program": "The DFT code and BoltzTraP2 26.3.1", "known_error": "In our tests on 28 metals, its plasma frequencies missed the measured ones by 13% in the median and were mostly too high, most of all in the magnets Fe and FeSn, at 1.7 and 2.6 times the measured."}, "notes": ["BoltzTraP2 interpolated the bands from 244 irreducible k-points. The sums over the Fermi surface are at 300 K, without spin–orbit coupling. The plasma frequency is Drude's, unscreened. All electrons are taken to have one mean free path λ, which isn't calculated. Correlations that make electrons heavier are left out."], "values": {"plasma_frequency_eV": 3.77, "rms_fermi_velocity_1e5_m_per_s": 3.17, "resistivity_times_mean_free_path_1e-16_ohm_m2": 11.5, "lowest_plasma_frequency_eV": 3.63, "highest_plasma_frequency_eV": 3.87, "resistivity_times_mean_free_path_along_best_axis_1e-16_ohm_m2": 11.0, "resistivity_times_mean_free_path_along_worst_axis_1e-16_ohm_m2": 12.3}, "structure": {"cell": {"a": 6.059, "b": 6.679, "c": 7.033}, "sites": [["Nb", "4e", 0, 0.25, 0.037], ["V", "4e", 0, 0.25, 0.4472], ["V", "8g", 0.25, 0.5493, 0.25], ["C", "4c", 0.25, 0.25, 0.25], ["C", "4e", 0, 0.25, 0.7302]], "relaxed_in": "r²SCAN", "starting_structure": "a calculated one from the Alexandria database"}, "ground_state": {"method": "r²SCAN", "program": "dft", "energy_above_hull_meV_per_atom": 101, "magnetic_order": "none"}, "notes_on_the_results": {"notes": ["The plasma frequency is 3.87 eV along b, 3.80 along a and 3.63 along c, with a root mean square of 3.77. On their own k-mesh, these sums have 0.64 states per eV and atom at the Fermi level.", "The resistivity times λ is 11.0 × 10⁻¹⁶ Ω m² along b, 11.2 along a and 12.3 along c, with a harmonic mean of 11.5."]}, "run_times": {"this_property": ["r²SCAN single point with band energies, 3 runs (12 atoms, 7×7×7 k-mesh): from 8 s (bands at 89 k-points) to 13 s (bands at 244 k-points) on 16 vCPUs (AMD EPYC), summing to 33 s.", "BoltzTraP2, band interpolation and Boltzmann transport, 2 runs (12 atoms, 8 bands): 4 s (89 irreducible k-points) and 4 s (244 irreducible k-points) on 4 vCPUs (AMD EPYC).", "Together these used 9.3 vCPU-minutes."]}}